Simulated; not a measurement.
{"material": "amorphous SiO₂/largely crystalline HfO₂ with an oxide layer of 75% Ba and 25% Nb", "family": "dipole layers between amorphous silica and largely crystalline hafnia", "design": {"dopant": "Nb", "codopant": "Ba", "share": 75}, "added_cations_1e14_per_cm2": {"Ba": 5.44, "Nb": 1.81}, "method": "Learned potentials made this structure. NEP89 quenched the two films, and PET-MAD relaxed them, and then, with every mass set to 25 u, melted the middle of the stack at 5000 K, held it at 3200 K for 4.5 ps, cooled it to 1400 K in 9 ps and then to 100 K, and relaxed it. r²SCAN at 500 eV (PAW, Γ point, dipole correction) then relaxed it for up to 12 steps, towards 0.12 eV/Å. Atoms tagged 0 stayed where the potentials put them, and those tagged 2 moved as one body. The undoped stacks' and crystalline oxides' values were calculated beforehand in the DFT code, with the same PAW files. A threshold shift is the vacuum step of a blank, which is the same stack with a layer of HfO₂, less this stack's.", "check_against_measurements": "This method missed its check: for six elements, differences between mean shifts were 0.32 V off, where 0.25 was allowed and predicting no change gives 0.44. That supports a large change's direction, and not its size. The other quantities are unchecked. No measured shift was compared for Ba. No measured shift was compared for Nb.", "limits": "There is no silicon channel, gate metal or fixed charge, and the layer was put at the interface by hand. The potentials have no explicit long-range electrostatics. PET-MAD's energies favour large dipoles more than r²SCAN's do, so it probably exaggerates differences between layers. The slab's free faces can set its gap. The melt's height is fixed by an assumed volume for each oxide, which the added thickness mostly repeats.", "note": "This is one small glass. Its step scatters from glass to glass by 0.6 to 1.2 V, depending on the layer, so only the mean of many is a prediction. A state's shares are as the DFT code divides it among the atoms, and another division would give other shares.", "zero_of_the_shifts": "The blank only adds HfO₂ to HfO₂, which should shift nothing, yet its vacuum step lies 0.26 ± 0.05 V from that of the stack with no layer, for an unknown cause. So the zero of these shifts is unsure by about that much, and those from the blank were mostly more negative than the measured ones.", "threshold_shift_of_all_cells_V": {"mean": -1.18, "standard_error": 0.075, "cells": 127, "mean_from_the_stack_with_no_layer": -0.92}, "r2SCAN": {"vacuum_step_hafnia_less_silica_eV": -1.045, "slab_gap_eV": 4.099, "highest_filled_state_shares": {"O": 0.95, "Si": 0.0, "Hf": 0.05, "Ba": 0.0, "Nb": 0.0}, "lowest_empty_state_shares": {"O": 0.34, "Si": 0.01, "Hf": 0.04, "Ba": 0.01, "Nb": 0.6}, "threshold_shift_V": -0.85, "largest_force_left_eV_per_angstrom": 0.099, "dopants": {"Ba": {"effective_coordination_number": 4.82, "oxygen_bond_angstrom": 2.679, "share_of_its_oxygens_on_Si": 0.67, "share_of_its_oxygens_on_Hf": 0.33}, "Nb": {"effective_coordination_number": 4.31, "oxygen_bond_angstrom": 1.908, "share_of_its_oxygens_on_Si": 0.2, "share_of_its_oxygens_on_Hf": 0.6}}, "Si_O_Si_bridges": 42, "oxygens_on_one_Si": 12, "O_O_bonds": 0}, "structure_from_the_learned_potentials": {"cell_angstrom": [10.5, 10.5, 30.0], "elements": "O O O O Si Si O Si Si Si Si O O Si O O O O Si O O O Si O O O Si Si O Si Si Si Si O O O O Si O O O Si O Si O O O O Si O O O O O O Si Si O Si O O O O O Si O O O O Si O O Hf O O O O O O O O O O O O O O Hf O Hf O Hf O O Hf O O O O O Hf Hf O Hf O O O O O Hf O Hf Hf Hf O Hf O Hf O Hf O O O O O O Hf Hf Hf O Hf O O O Hf Hf Hf O O O O Hf Hf O O Ba Ba Ba Ba O O Ba O O O O Nb Ba O O O O Nb", "tags": "1110011010111111010010010010010001010111011110111000001101001110101001011121111211222112221122121211212122222221122212121212111222121121211211121111111111111111111", "positions_angstrom": [[1.649, 3.444, 10.824], [0.334, 9.273, 9.739], [6.203, 4.5, 13.356], [1.158, 9.436, 7.41], [10.282, 9.322, 8.216], [5.728, 8.525, 13.545], [1.82, 8.577, 11.89], [3.871, 9.848, 6.724], [10.371, 3.323, 16.734], [7.702, 5.45, 6.676], [4.041, 0.128, 9.593], [3.875, 7.242, 10.808], [0.169, 5.623, 10.972], [5.643, 9.168, 16.373], [5.446, 10.14, 10.242], [9.903, 2.869, 15.227], [6.388, 6.367, 6.476], [10.096, 4.063, 12.956], [8.786, 3.986, 9.069], [4.925, 8.612, 6.554], [10.351, 4.345, 8.895], [4.45, 1.598, 9.046], [5.206, 7.167, 7.237], [8.512, 3.938, 10.673], [5.641, 7.363, 8.802], [8.546, 9.056, 5.636], [3.125, 7.561, 12.232], [4.771, 2.083, 7.532], [7.656, 3.997, 5.941], [1.084, 4.572, 9.89], [1.164, 9.407, 5.798], [3.706, 4.853, 8.132], [9.131, 0.048, 6.039], [4.721, 5.018, 9.432], [3.899, 6.18, 7.197], [6.196, 6.18, 11.224], [9.299, 10.493, 7.669], [9.438, 4.839, 11.705], [1.496, 2.215, 13.701], [6.34, 7.03, 13.77], [9.624, 7.906, 7.756], [9.331, 0.187, 12.396], [2.601, 6.298, 13.022], [6.403, 0.033, 11.537], [9.35, 9.525, 13.485], [0.422, 7.996, 5.39], [0.322, 0.277, 11.707], [6.499, 9.08, 12.27], [5.124, 6.485, 10.071], [3.931, 3.467, 7.3], [6.352, 2.299, 7.4], [4.395, 0.877, 6.489], [0.125, 0.099, 5.332], [2.744, 9.601, 5.539], [5.998, 9.56, 14.776], [10.483, 2.664, 13.709], [9.46, 7.758, 6.12], [4.598, 10.358, 16.818], [7.792, 2.586, 6.746], [8.871, 6.288, 5.9], [8.414, 5.889, 12.461], [2.728, 0.11, 10.58], [5.686, 1.19, 12.374], [8.246, 1.367, 5.757], [1.333, 9.818, 10.906], [8.867, 2.793, 7.958], [9.298, 1.638, 13.186], [2.251, 5.004, 8.831], [7.91, 5.144, 8.281], [6.76, 5.843, 12.709], [3.472, 9.816, 8.312], [8.046, 0.302, 11.349], [1.863, 2.262, 18.994], [3.126, 0.513, 18.889], [1.475, 9.457, 24.665], [5.647, 9.466, 20.742], [3.008, 7.885, 19.054], [3.851, 2.906, 18.39], [5.561, 5.925, 20.864], [6.718, 5.958, 24.667], [8.428, 9.396, 20.986], [3.74, 5.36, 18.69], [1.79, 7.706, 22.848], [9.533, 9.462, 24.615], [9.529, 5.966, 24.622], [8.439, 0.522, 18.996], [0.564, 0.689, 18.776], [5.57, 0.709, 24.236], [4.32, 4.216, 22.655], [8.162, 5.962, 23.146], [6.6, 2.397, 17.093], [4.48, 7.715, 20.515], [4.32, 0.709, 22.65], [7.046, 4.211, 22.852], [7.108, 5.898, 19.532], [7.045, 0.71, 22.851], [3.075, 5.978, 21.028], [4.276, 5.969, 24.613], [8.33, 6.146, 21.088], [0.569, 2.278, 20.696], [5.574, 4.21, 24.239], [4.343, 0.555, 20.566], [7.044, 7.71, 22.854], [4.395, 4.327, 20.289], [1.793, 0.709, 22.848], [9.572, 0.71, 22.661], [9.532, 2.46, 24.616], [6.719, 9.46, 24.668], [1.79, 4.213, 22.842], [2.908, 9.458, 23.132], [4.277, 9.461, 24.605], [9.842, 0.594, 20.478], [1.769, 9.463, 18.638], [0.327, 0.708, 24.242], [9.571, 4.213, 22.662], [5.57, 7.71, 24.24], [6.22, 3.965, 19.43], [0.328, 4.209, 24.243], [6.988, 9.454, 17.236], [0.325, 7.707, 24.246], [0.416, 7.221, 18.504], [1.474, 5.955, 24.666], [8.507, 7.678, 18.957], [1.475, 2.462, 24.659], [1.402, 9.56, 16.739], [3.405, 2.475, 20.882], [7.702, 2.557, 18.924], [2.91, 5.96, 23.134], [8.16, 9.46, 23.144], [4.277, 2.461, 24.604], [10.114, 4.113, 20.642], [6.719, 2.46, 24.663], [5.987, 7.634, 19.115], [3.167, 9.473, 21.052], [8.162, 2.46, 23.142], [9.791, 7.662, 20.561], [2.909, 2.462, 23.13], [5.895, 1.034, 19.235], [8.495, 2.406, 20.885], [9.572, 7.707, 22.662], [10.31, 4.969, 16.759], [1.958, 6.095, 19.323], [7.083, 9.433, 19.324], [4.319, 7.709, 22.652], [8.766, 4.468, 19.228], [3.451, 3.534, 12.372], [2.794, 0.214, 14.854], [9.452, 10.412, 16.465], [6.859, 2.261, 14.311], [9.424, 7.634, 15.999], [4.11, 8.503, 13.202], [0.02, 7.262, 13.624], [1.24, 4.2, 19.275], [1.312, 2.68, 17.06], [4.893, 7.789, 16.296], [7.541, 5.868, 17.385], [4.871, 1.722, 17.369], [5.113, 5.451, 16.34], [0.442, 6.013, 20.824], [9.241, 2.576, 17.607], [4.38, 2.251, 15.653], [0.456, 9.288, 20.335], [9.323, 6.52, 17.373]]}, "structure_after_r2SCAN": {"cell_angstrom": [10.5, 10.5, 30.0], "elements": "O O O O Si Si O Si Si Si Si O O Si O O O O Si O O O Si O O O Si Si O Si Si Si Si O O O O Si O O O Si O Si O O O O Si O O O O O O Si Si O Si O O O O O Si O O O O Si O O Hf O O O O O O O O O O O O O O Hf O Hf O Hf O O Hf O O O O O Hf Hf O Hf O O O O O Hf O Hf Hf Hf O Hf O Hf O Hf O O O O O O Hf Hf Hf O Hf O O O Hf Hf Hf O O O O Hf Hf O O Ba Ba Ba Ba O O Ba O O O O Nb Ba O O O O Nb", "tags": "1110011010111111010010010010010001010111011110111000001101001110101001011121111211222112221122121211212122222221122212121212111222121121211211121111111111111111111", "positions_angstrom": [[1.64, 3.406, 10.792], [0.344, 9.245, 9.727], [6.094, 4.391, 13.23], [1.158, 9.436, 7.41], [10.282, 9.322, 8.216], [5.698, 8.397, 13.504], [1.826, 8.468, 11.847], [3.871, 9.848, 6.724], [10.213, 3.277, 16.627], [7.702, 5.45, 6.676], [4.057, 0.115, 9.589], [3.895, 7.13, 10.805], [0.157, 5.575, 10.994], [5.554, 9.052, 16.296], [5.465, 10.095, 10.189], [9.75, 2.719, 15.151], [6.388, 6.367, 6.476], [10.136, 3.954, 12.926], [8.786, 3.986, 9.069], [4.925, 8.612, 6.554], [10.345, 4.368, 8.884], [4.45, 1.598, 9.046], [5.206, 7.167, 7.237], [8.52, 3.881, 10.664], [5.641, 7.363, 8.802], [8.546, 9.056, 5.636], [3.109, 7.444, 12.198], [4.771, 2.083, 7.532], [7.656, 3.997, 5.941], [1.083, 4.556, 9.885], [1.164, 9.407, 5.798], [3.706, 4.853, 8.132], [9.131, 0.048, 6.039], [4.755, 4.988, 9.392], [3.899, 6.18, 7.197], [6.282, 6.132, 11.155], [9.299, 10.493, 7.669], [9.442, 4.755, 11.714], [1.422, 2.069, 13.714], [6.308, 6.907, 13.727], [9.624, 7.906, 7.756], [9.336, 0.066, 12.363], [2.565, 6.179, 12.977], [6.429, -0.104, 11.497], [9.364, 9.447, 13.498], [0.422, 7.996, 5.39], [0.352, 0.173, 11.732], [6.439, 8.928, 12.2], [5.165, 6.436, 10.049], [3.931, 3.467, 7.3], [6.352, 2.299, 7.4], [4.395, 0.877, 6.489], [0.125, 0.099, 5.332], [2.744, 9.601, 5.539], [5.968, 9.449, 14.716], [10.416, 2.531, 13.665], [9.46, 7.758, 6.12], [4.48, 10.224, 16.733], [7.792, 2.586, 6.746], [8.871, 6.288, 5.9], [8.402, 5.747, 12.522], [2.755, 0.048, 10.597], [5.759, 1.055, 12.36], [8.246, 1.367, 5.757], [1.357, 9.743, 10.896], [8.867, 2.793, 7.958], [9.235, 1.55, 13.073], [2.251, 5.004, 8.831], [7.91, 5.144, 8.281], [6.734, 5.733, 12.663], [3.472, 9.816, 8.312], [8.079, 0.087, 11.288], [1.733, 2.26, 18.88], [3.034, 0.493, 18.768], [1.373, 9.435, 24.576], [5.525, 9.444, 20.662], [2.861, 7.842, 18.988], [3.702, 2.852, 18.204], [5.453, 5.908, 20.798], [6.616, 5.936, 24.578], [8.32, 9.368, 20.9], [3.594, 5.294, 18.633], [1.688, 7.684, 22.759], [9.431, 9.439, 24.526], [9.427, 5.944, 24.533], [8.315, 0.494, 18.909], [0.459, 0.667, 18.675], [5.468, 0.687, 24.147], [4.218, 4.194, 22.566], [8.06, 5.94, 23.057], [6.44, 2.362, 17.013], [4.353, 7.696, 20.433], [4.218, 0.687, 22.561], [6.943, 4.189, 22.763], [6.981, 5.88, 19.46], [6.942, 0.688, 22.762], [2.969, 5.948, 20.95], [4.174, 5.947, 24.524], [8.234, 6.1, 21.0], [0.439, 2.264, 20.592], [5.472, 4.188, 24.15], [4.227, 0.533, 20.474], [6.942, 7.688, 22.765], [4.285, 4.314, 20.245], [1.691, 0.687, 22.759], [9.47, 0.688, 22.572], [9.43, 2.438, 24.528], [6.616, 9.438, 24.579], [1.688, 4.19, 22.753], [2.806, 9.436, 23.043], [4.175, 9.439, 24.516], [9.728, 0.575, 20.376], [1.677, 9.451, 18.552], [0.225, 0.686, 24.154], [9.469, 4.19, 22.574], [5.467, 7.688, 24.151], [6.077, 3.945, 19.339], [0.226, 4.187, 24.154], [6.876, 9.384, 17.179], [0.223, 7.685, 24.157], [0.251, 7.121, 18.41], [1.372, 5.933, 24.577], [8.366, 7.636, 18.884], [1.372, 2.44, 24.57], [1.295, 9.479, 16.654], [3.297, 2.459, 20.772], [7.551, 2.524, 18.823], [2.808, 5.938, 23.045], [8.058, 9.438, 23.055], [4.175, 2.439, 24.515], [9.971, 4.099, 20.543], [6.616, 2.438, 24.574], [5.843, 7.607, 19.041], [3.043, 9.464, 20.947], [8.06, 2.438, 23.053], [9.672, 7.626, 20.473], [2.807, 2.44, 23.041], [5.769, 0.996, 19.139], [8.368, 2.386, 20.784], [9.47, 7.685, 22.573], [10.126, 4.915, 16.563], [1.819, 6.06, 19.258], [6.964, 9.404, 19.254], [4.217, 7.686, 22.563], [8.629, 4.457, 19.125], [3.348, 3.497, 12.471], [2.728, 0.012, 14.722], [9.348, 10.347, 16.373], [6.824, 2.215, 14.273], [9.263, 7.601, 15.939], [4.075, 8.374, 13.182], [0.006, 7.154, 13.663], [1.064, 4.18, 19.157], [1.172, 2.689, 16.963], [4.812, 7.672, 16.178], [7.38, 5.835, 17.313], [4.717, 1.616, 17.255], [4.958, 5.301, 16.389], [0.34, 5.99, 20.766], [9.103, 2.547, 17.535], [4.261, 2.102, 15.518], [0.328, 9.253, 20.212], [9.166, 6.458, 17.288]]}, "run_times": ["melt and quench of 2 cells with the learned potential PET-MAD, 64 runs (163 atoms): 2,901 to 10,385 s each on 4 vCPUs (AMD EPYC, Intel Xeon).", "r²SCAN relaxation, 127 runs (163 atoms): 127 to 1,508 s each on 16 vCPUs (AMD EPYC, Intel Xeon).", "HSE06 single point, 4 runs (163 atoms): 476 to 915 s each on 16 vCPUs (AMD EPYC, Intel Xeon)."]}